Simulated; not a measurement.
{"formula": "Ca3Sn2", "space_group": "P4/mbm", "property": "plasma frequency and Fermi velocity", "method": {"name": "r²SCAN", "program": "The DFT code and BoltzTraP2 26.3.1", "known_error": "In our tests on 28 metals, its plasma frequencies missed the measured ones by 13% in the median and were mostly too high, most of all in the magnets Fe and FeSn, at 1.7 and 2.6 times the measured."}, "notes": ["BoltzTraP2 interpolated the bands from 80 irreducible k-points. The sums over the Fermi surface are at 300 K, without spin–orbit coupling. The plasma frequency is Drude's, unscreened. All electrons are taken to have one mean free path λ, which isn't calculated. Correlations that make electrons heavier are left out.", "These are the figures of the magnetic order that is given, and can change much with that order."], "caution": "The crystal's structure or ground state is in some doubt; see the notes after the results.", "values": {"plasma_frequency_eV": 2.19, "rms_fermi_velocity_1e5_m_per_s": 3.56, "resistivity_times_mean_free_path_1e-16_ohm_m2": 43.3, "lowest_plasma_frequency_eV": 1.13, "highest_plasma_frequency_eV": 3.43, "resistivity_times_mean_free_path_along_best_axis_1e-16_ohm_m2": 20.6, "resistivity_times_mean_free_path_along_worst_axis_1e-16_ohm_m2": 96.4, "spin_polarisation_of_current_percent": -2}, "structure": {"cell": {"a": 8.282, "c": 4.592}, "sites": [["Ca", "2a", 0, 0, 0], ["Ca", "4h", 0.1698, 0.6698, 0.5], ["Sn", "4g", 0.3757, 0.8757, 0]], "relaxed_in": "r²SCAN", "starting_structure": "a calculated one from the Alexandria database"}, "ground_state": {"method": "r²SCAN", "program": "dft", "energy_above_hull_meV_per_atom": 59, "magnetic_order": "ferromagnetic", "kind_of_order_is_decided_in_this_method": false}, "notes_on_the_results": {"notes": ["The plasma frequency is 1.13 eV in the ab plane and 3.43 along c, with a root mean square of 2.19.", "The resistivity times λ is 96.4 × 10⁻¹⁶ Ω m² in the ab plane and 20.6 along c, with a harmonic mean of 43.3.", "The mean plasma frequency is 1.53 eV for the majority spin and 1.56 eV for the minority spin, which add in squares. In these sums the two spins have 0.37 and 0.09 states per eV and atom, with root-mean-square velocities of 2.77 and 5.86 × 10⁵ m/s. With one relaxation time, the current's spin polarisation is 2%, in favour of the minority spin.", "The remaining notes are on the crystal's structure and ground state.", "Another structure of this formula, one built by analogy with a form of Ba₃Sn₂, in space group P4_32_12, lies 29 meV per atom below the crystal.", "DFT often gives a metal weak moments that the real one lacks, so this one's may not be real."]}, "run_times": {"this_property": ["r²SCAN single point with band energies, 3 runs (10 atoms, 300 k-points, spin-polarised): from 16 s (bands at 80 k-points) to 30 s (bands at 320 k-points) on 16 vCPUs, summing to 71 s.", "BoltzTraP2, band interpolation and Boltzmann transport, 2 runs (10 atoms): 4 s (11 bands, 36 irreducible k-points) and 4 s (12 bands, 80 irreducible k-points) on 4 vCPUs (AMD EPYC).", "Together these used 19 vCPU-minutes."]}}